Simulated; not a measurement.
{"formula": "Mg2Sn", "space_group": "Fm-3m", "property": "relaxed structure and ground state", "method": {"name": "PBE+D3", "program": "dft", "in_general": "The crystal is relaxed with density functional theory in a plane-wave PAW code, using PBE+D3, with spin. That is PBE, a GGA functional, with the D3(BJ) correction for dispersion forces. DFT starts from a learned potential's guess (PET-MAD or PET-OMat) where that lies near the starting structure, and from the starting structure too where the guess goes far. A few collinear magnetic orders are tried wherever a moment survives, and the relaxation keeps the starting symmetry unless such an order lowers it. All this is at 0 K, for perfectly ordered crystals, without zero-point energy, spin–orbit coupling or a Hubbard U."}, "values": {"volume_Å3_per_atom": 25.2, "density_g_per_cm3": 3.67, "formation_energy_eV_per_atom": -0.179, "band_gap_eV": 0.0, "magnetic_order": "none"}, "structure": {"cell": {"a": 6.712}, "sites": [["Mg", "8c", 0.25, 0.25, 0.25], ["Sn", "4a", 0, 0, 0]], "relaxed_in": "PBE+D3", "starting_structure": "a measured one from the Crystallography Open Database", "before_relaxation": {"space_group": "Fm-3m", "cell": {"a": 6.759}, "sites": [["Mg", "8c", 0.25, 0.25, 0.25], ["Sn", "4a", 0, 0, 0]]}}, "measured": ["Measured at an unlisted temperature: a = 6.759 Å (Brauer and Tiesler, Zeitschrift für anorganische und allgemeine Chemie 262, 319, 1950; COD 1537878). The relaxed volume is 2.1% smaller."], "notes_on_the_results": {"notes": ["Relaxed Mg₂Sn: space group Fm-3m, 3 atoms in the primitive cell, 25.20 Å³ per atom, 3.67 g/cm³", "Neighbours: Mg has 4 Sn at 2.91 Å and 6 Mg at 3.36 Å. Sn has 8 Mg at 2.91 Å [cube].", "Formation energy: −0.179 eV per atom, from hcp Mg (space group P6_3/mmc) and white Sn (space group I4_1/amd; PBE+D3 puts this form 49 meV per atom lower than grey Sn).", "Magnetism: no moments survive from a start with parallel spins.", "Band gap (PBE+D3): none, as the valence and conduction bands overlap, by at least 0.11 eV. The density of states at the Fermi level, averaged over about 0.1 eV, is 0.07 per eV per atom."]}, "run_times": {"this_calculation": ["PBE+D3 single point, 3 runs (3 atoms): from 1 s (432 k-points, spin-polarised, light settings) to 3 s (5×5×5 k-mesh, spin-polarised) on 4 vCPUs, summing to 6 s.", "PBE+D3 relaxation, 2 runs (3 atoms): 6 s (8×8×8 k-mesh, 4 steps) and 7 s (14×14×14 k-mesh, 3 steps) on 4 vCPUs (AMD EPYC).", "PBE+D3 single point with band energies, 3 runs (3 atoms, 9×9×9 k-mesh): from 2 s (bands at 108 k-points) to 4 s (bands at 332 k-points) on 4 vCPUs (AMD EPYC), summing to 8 s.", "s-dftd3, D3 dispersion energies at several volumes (3 atoms): 1 s on 4 vCPUs (Intel Xeon).", "Together these used 1.9 vCPU-minutes."]}}